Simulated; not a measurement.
{"formula": "BaNi5", "space_group": "P6/mmm", "property": "magnetic ground state among collinear orders", "method": {"name": "r²SCAN", "program": "dft", "known_error": "On metals of V to Ni other than oxides and halides in our tests, it told rightly whether a magnet has a net moment or is an antiferromagnet in 82 of 96, made strong magnets' net moments 14% too large on average, and gave moments to 13 of 22 that have no magnetic order. Its competing phases and elements may have used any of our builds. Put on one zero, their energies agreed within 0.13 meV per atom in nine of ten, but about one magnetic run in fifty ended in another state."}, "notes": ["The moments are spins alone, and a site's is that within a sphere whose radius is about 0.4 of its atom's shortest bond.", "A label such as Ni1 counts that element's sites, in the structure's order.", "Moments that are too large can reverse the polarisation's sign, as they do in iron.", "In our tests r²SCAN made most magnetic metals' net moments too large, a few by over half. A weak moment can be several times too large, and even a large one may not be real."], "caution": "Some of these results are doubtful; see the notes after them.", "structure": {"cell": {"a": 5.15, "c": 3.881}, "sites": [["Ba", "1a", 0, 0, 0], ["Ni", "2c", "1/3", "2/3", 0], ["Ni", "3g", 0.5, 0, 0.5]], "relaxed_in": "r²SCAN", "starting_structure": "a calculated one from the Alexandria database"}, "values": {"magnetic_order": "ferromagnetic", "kind_of_order_is_decided_in_this_method": true, "net_moment_μB_per_formula_unit": 2.45, "magnetisation_T": 0.32, "site_moments_μB": {"Ba": -0.06, "Ni1": 0.57, "Ni2": 0.61}, "spin_polarisation_at_fermi_level_percent": -75, "list_of_orders": [{"order": "parallel spins", "energy_meV_per_magnetic_atom": 0}, {"order": "spins opposed in all of the Ni2–Ni2 pairs at 3.88 Å (0.6 μB on only 3/5 of the Ni)", "energy_meV_per_magnetic_atom": 31}, {"order": "spins opposed in 2/3 of the Ni1–Ni1 pairs at 2.97 Å and none of the Ni2–Ni2 pairs at 3.88 Å (0.4 μB on only 3/5 of the Ni)", "energy_meV_per_magnetic_atom": 46}]}, "ground_state": {"method": "r²SCAN", "program": "dft", "energy_above_hull_meV_per_atom": 132}, "notes_on_the_results": {"notes": ["By their coarse meshes of k-points, the list's energies can be several meV off.", "The polarisation is averaged over about 0.1 eV, and is negative since it favours the minority spin.", "This is the lowest state found from 11 collinear starts. The list's distances and energies, per Ni, are from rougher runs with fewer k-points, on the structure relaxed from parallel spins. With the two compared states relaxed and with the full k-points, the best other state lies 30 meV per Ni higher. The list leaves out the state without moments, which lies at +50."]}}